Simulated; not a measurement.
{"material": "amorphous SiO₂/largely crystalline HfO₂ with an oxide layer of 75% Ag and 25% Ti", "family": "dipole layers between amorphous silica and largely crystalline hafnia", "design": {"dopant": "Ag", "codopant": "Ti", "share": 25}, "added_cations_1e14_per_cm2": {"Ag": 5.44, "Ti": 1.81}, "method": "Learned potentials made this structure. NEP89 quenched the two films, and PET-MAD relaxed them, and then, with every mass set to 25 u, melted the middle of the stack at 5000 K, held it at 3200 K for 4.5 ps, cooled it to 1400 K in 9 ps and then to 100 K, and relaxed it. r²SCAN at 500 eV (PAW, Γ point, dipole correction) then relaxed it for up to 12 steps, towards 0.12 eV/Å. Atoms tagged 0 stayed where the potentials put them, and those tagged 2 moved as one body. The undoped stacks' and crystalline oxides' values were calculated beforehand in the DFT code, with the same PAW files. A threshold shift is the vacuum step of a blank, which is the same stack with a layer of HfO₂, less this stack's.", "check_against_measurements": "This method missed its check: for six elements, differences between mean shifts were 0.32 V off, where 0.25 was allowed and predicting no change gives 0.44. That supports a large change's direction, and not its size. The other quantities are unchecked. No measured shift was compared for Ag. Measured with Ti alone, in other stacks: about +0.25 V for 1 nm of its oxide (Maeng et al., Applied Physics Letters 96, 082905, 2010).", "limits": "There is no silicon channel, gate metal or fixed charge, and the layer was put at the interface by hand. The potentials have no explicit long-range electrostatics. PET-MAD's energies favour large dipoles more than r²SCAN's do, so it probably exaggerates differences between layers. The slab's free faces can set its gap. The melt's height is fixed by an assumed volume for each oxide, which the added thickness mostly repeats.", "note": "This is one small glass. Its step scatters from glass to glass by 0.6 to 1.2 V, depending on the layer, so only the mean of many is a prediction. A state's shares are as the DFT code divides it among the atoms, and another division would give other shares.", "zero_of_the_shifts": "The blank only adds HfO₂ to HfO₂, which should shift nothing, yet its vacuum step lies 0.26 ± 0.05 V from that of the stack with no layer, for an unknown cause. So the zero of these shifts is unsure by about that much, and those from the blank were mostly more negative than the measured ones.", "threshold_shift_of_all_cells_V": {"mean": -0.882, "standard_error": 0.079, "cells": 122, "mean_from_the_stack_with_no_layer": -0.603}, "r2SCAN": {"vacuum_step_hafnia_less_silica_eV": -0.019, "slab_gap_eV": 2.064, "highest_filled_state_shares": {"Si": 0.0, "O": 0.49, "Hf": 0.03, "Ag": 0.48, "Ti": 0.0}, "lowest_empty_state_shares": {"Si": 0.01, "O": 0.29, "Hf": 0.03, "Ag": 0.2, "Ti": 0.46}, "threshold_shift_V": -1.524, "largest_force_left_eV_per_angstrom": 0.119, "dopants": {"Ag": {"effective_coordination_number": 3.44, "oxygen_bond_angstrom": 2.291, "share_of_its_oxygens_on_Si": 0.2, "share_of_its_oxygens_on_Hf": 0.85}, "Ti": {"effective_coordination_number": 3.53, "oxygen_bond_angstrom": 1.81, "share_of_its_oxygens_on_Si": 0.5, "share_of_its_oxygens_on_Hf": 0.62}}, "Si_O_Si_bridges": 45, "oxygens_on_one_Si": 6, "O_O_bonds": 0}, "structure_from_the_learned_potentials": {"cell_angstrom": [10.5, 10.5, 29.0], "elements": "Si O Si Si Si O O O O Si O O Si O O O O O Si O O Si O O Si Si O Si O Si O O O O Si O O Si O Si O O O Si Si O Si Si Si O Si O O O Si O O O O O O O O Si O O O O O Si O O Hf O Hf O O O O O O Hf O O O Hf Hf O Hf O O Hf Hf Hf O O Hf O Hf O O Hf Hf Hf O Hf O O O Hf O O Hf Hf Hf O O O O O O Hf O O Hf O O O O O O O O O O Hf O O Hf Hf O O O O O Ag O Ag O Ti Ag Ag Ti O O O Ag Ag O", "tags": "000010011100010000011100110110011101101110000110110000111001101111001000221212122212212122222111211121122122221122122121122111222221111112111111111111111111111", "positions_angstrom": [[8.664, 9.329, 6.456], [10.185, 8.838, 6.395], [7.684, 6.596, 6.309], [7.259, 2.282, 8.735], [7.72, 8.698, 11.909], [2.057, 10.131, 6.377], [5.978, 1.662, 7.941], [2.34, 5.983, 11.545], [4.245, 7.671, 12.119], [2.768, 2.331, 9.348], [9.453, 3.037, 5.462], [3.985, 9.291, 7.852], [4.941, 5.082, 6.482], [10.133, 10.193, 9.884], [10.035, 4.465, 7.711], [1.264, 8.725, 8.441], [8.048, 9.364, 7.976], [1.68, 3.224, 8.508], [7.469, 8.053, 8.776], [3.795, 10.41, 12.467], [3.531, 7.353, 9.655], [2.357, 0.336, 11.716], [6.226, 5.941, 5.966], [8.746, 0.332, 5.846], [5.181, 4.391, 9.446], [3.763, 6.54, 11.042], [8.416, 2.32, 7.62], [9.106, 0.627, 10.759], [4.084, 3.216, 9.61], [5.539, 1.998, 6.396], [4.389, 0.881, 6.125], [10.373, 5.814, 12.539], [0.339, 7.628, 10.662], [7.894, 1.327, 9.921], [3.386, 0.126, 7.167], [2.42, 1.702, 10.834], [0.426, 5.015, 10.112], [2.026, 5.938, 6.33], [8.574, 10.084, 11.898], [4.775, 9.187, 11.906], [6.666, 3.674, 9.405], [6.88, 1.986, 5.473], [7.811, 8.13, 5.708], [4.512, 8.522, 9.154], [0.859, 4.606, 8.625], [9.946, 1.816, 11.504], [0.201, 1.762, 12.956], [1.22, 8.806, 6.819], [0.744, 6.145, 11.225], [4.898, 5.394, 10.732], [9.922, 4.499, 6.082], [8.8, 5.603, 5.687], [1.813, 5.718, 7.931], [5.887, 7.891, 8.635], [8.207, 2.573, 14.479], [1.176, 2.952, 13.439], [6.272, 9.253, 12.475], [4.932, 5.23, 8.086], [3.539, 5.602, 5.864], [2.033, 9.573, 10.778], [1.214, 0.465, 12.856], [0.9, 5.006, 5.566], [4.85, 9.561, 10.335], [0.764, 9.017, 9.927], [7.763, 8.138, 10.368], [8.152, 7.482, 12.879], [4.967, 3.49, 6.172], [1.839, 7.519, 6.077], [1.412, 4.609, 15.771], [8.409, 1.913, 6.049], [7.998, 6.759, 7.924], [3.024, 1.074, 8.41], [6.31, 5.346, 22.012], [7.422, 3.597, 21.721], [2.025, 5.295, 18.019], [10.143, 0.094, 21.524], [1.417, 1.887, 16.076], [7.753, 1.848, 23.535], [2.809, 6.822, 16.896], [4.944, 1.844, 23.487], [10.142, 3.59, 21.52], [3.646, 0.094, 23.11], [3.876, 2.189, 14.97], [2.174, 0.093, 21.718], [7.424, 0.099, 21.722], [9.97, 4.803, 16.385], [1.059, 1.844, 22.001], [4.488, 9.296, 15.317], [1.06, 8.844, 22.003], [2.502, 8.845, 23.533], [2.501, 1.846, 23.527], [8.898, 3.594, 23.108], [1.06, 5.343, 22.002], [9.745, 3.588, 19.449], [0.592, 0.174, 17.873], [5.657, 7.242, 17.505], [6.311, 8.848, 22.01], [5.935, 0.488, 17.525], [9.972, 7.018, 19.433], [3.086, 3.555, 17.844], [4.894, 0.097, 21.527], [4.866, 7.222, 19.445], [4.52, 0.586, 16.054], [8.898, 0.096, 23.11], [7.755, 5.345, 23.538], [4.44, 7.363, 15.938], [10.196, 1.845, 23.48], [4.945, 5.345, 23.486], [2.172, 7.094, 21.72], [6.308, 1.847, 22.011], [8.879, 4.098, 14.646], [9.476, 1.589, 14.033], [3.647, 7.093, 23.112], [3.644, 3.594, 23.111], [9.945, 10.4, 19.443], [10.141, 7.093, 21.52], [4.944, 8.844, 23.483], [6.076, 8.92, 19.923], [2.501, 5.344, 23.532], [3.313, 0.411, 17.522], [0.553, 3.632, 17.942], [8.9, 7.094, 23.111], [7.754, 8.85, 23.537], [0.093, 6.302, 17.603], [1.933, 1.861, 18.221], [0.739, 1.868, 19.89], [4.893, 7.094, 21.527], [10.196, 5.342, 23.477], [4.893, 3.594, 21.528], [2.173, 3.596, 21.715], [10.196, 8.839, 23.479], [8.572, 3.82, 17.563], [0.706, 8.787, 19.943], [6.094, 1.878, 19.788], [3.682, 8.841, 19.222], [4.699, 0.098, 19.383], [5.939, 5.342, 19.939], [7.422, 7.098, 21.727], [7.168, 2.188, 17.915], [4.629, 3.695, 19.368], [9.494, 6.482, 15.194], [8.942, 8.738, 18.886], [7.062, 2.768, 13.368], [8.832, 5.401, 19.673], [7.684, 1.856, 15.85], [1.861, 8.698, 17.795], [5.796, 3.549, 17.762], [7.256, 5.717, 18.01], [0.933, 5.408, 19.854], [8.954, 5.988, 13.654], [9.702, 0.725, 16.329], [5.967, 4.495, 13.982], [2.147, 3.044, 15.046], [8.761, 1.716, 19.155], [4.97, 6.107, 14.66], [3.51, 1.788, 19.61], [5.266, 1.6, 13.105], [7.195, 9.003, 17.683], [3.567, 5.592, 19.28]]}, "structure_after_r2SCAN": {"cell_angstrom": [10.5, 10.5, 29.0], "elements": "Si O Si Si Si O O O O Si O O Si O O O O O Si O O Si O O Si Si O Si O Si O O O O Si O O Si O Si O O O Si Si O Si Si Si O Si O O O Si O O O O O O O O Si O O O O O Si O O Hf O Hf O O O O O O Hf O O O Hf Hf O Hf O O Hf Hf Hf O O Hf O Hf O O Hf Hf Hf O Hf O O O Hf O O Hf Hf Hf O O O O O O Hf O O Hf O O O O O O O O O O Hf O O Hf Hf O O O O O Ag O Ag O Ti Ag Ag Ti O O O Ag Ag O", "tags": "000010011100010000011100110110011101101110000110110000111001101111001000221212122212212122222111211121122122221122122121122111222221111112111111111111111111111", "positions_angstrom": [[8.664, 9.329, 6.456], [10.185, 8.838, 6.395], [7.684, 6.596, 6.309], [7.259, 2.282, 8.735], [7.732, 8.808, 11.879], [2.057, 10.131, 6.377], [5.978, 1.662, 7.941], [2.35, 6.032, 11.561], [4.277, 7.73, 12.095], [2.775, 2.339, 9.344], [9.453, 3.037, 5.462], [3.985, 9.291, 7.852], [4.941, 5.082, 6.482], [10.141, 10.229, 9.837], [10.035, 4.465, 7.711], [1.264, 8.725, 8.441], [8.048, 9.364, 7.976], [1.68, 3.224, 8.508], [7.469, 8.053, 8.776], [3.809, 10.479, 12.444], [3.524, 7.362, 9.649], [2.364, 0.383, 11.732], [6.226, 5.941, 5.966], [8.746, 0.332, 5.846], [5.181, 4.404, 9.453], [3.772, 6.58, 11.05], [8.416, 2.32, 7.62], [9.151, 0.683, 10.73], [4.093, 3.224, 9.6], [5.539, 1.998, 6.396], [4.389, 0.881, 6.125], [10.364, 5.881, 12.508], [0.344, 7.653, 10.634], [7.897, 1.346, 9.916], [3.386, 0.126, 7.167], [2.434, 1.732, 10.822], [0.45, 5.039, 10.106], [2.026, 5.938, 6.33], [8.622, 10.168, 11.883], [4.785, 9.264, 11.888], [6.664, 3.68, 9.395], [6.88, 1.986, 5.473], [7.811, 8.13, 5.708], [4.512, 8.522, 9.154], [0.859, 4.606, 8.625], [10.008, 1.892, 11.406], [0.268, 1.938, 12.864], [1.22, 8.806, 6.819], [0.756, 6.182, 11.218], [4.898, 5.416, 10.729], [9.922, 4.499, 6.082], [8.8, 5.603, 5.687], [1.813, 5.718, 7.931], [5.887, 7.891, 8.635], [8.343, 2.893, 14.419], [1.251, 3.157, 13.22], [6.289, 9.381, 12.414], [4.932, 5.23, 8.086], [3.539, 5.602, 5.864], [2.005, 9.617, 10.806], [1.236, 0.602, 12.869], [0.9, 5.006, 5.566], [4.833, 9.594, 10.305], [0.766, 9.049, 9.926], [7.77, 8.204, 10.351], [8.172, 7.621, 12.846], [4.967, 3.49, 6.172], [1.839, 7.519, 6.077], [1.644, 5.01, 15.489], [8.409, 1.913, 6.049], [7.998, 6.759, 7.924], [3.024, 1.074, 8.41], [6.646, 5.912, 21.89], [7.757, 4.162, 21.6], [2.373, 5.85, 17.889], [10.478, 0.66, 21.402], [1.582, 2.38, 15.94], [8.088, 2.413, 23.414], [3.175, 7.309, 16.685], [5.279, 2.41, 23.366], [10.478, 4.155, 21.398], [3.981, 0.66, 22.989], [4.053, 2.597, 14.757], [2.509, 0.659, 21.597], [7.759, 0.665, 21.6], [10.28, 5.224, 16.285], [1.394, 2.41, 21.879], [4.847, 9.819, 15.213], [1.396, 9.41, 21.881], [2.837, 9.411, 23.411], [2.836, 2.412, 23.405], [9.233, 4.16, 22.987], [1.395, 5.908, 21.88], [10.064, 4.066, 19.344], [0.872, 0.727, 17.767], [6.053, 7.851, 17.406], [6.646, 9.414, 21.888], [6.167, 1.002, 17.494], [10.333, 7.515, 19.299], [3.396, 4.105, 17.74], [5.23, 0.663, 21.406], [5.24, 7.773, 19.33], [4.838, 1.109, 15.928], [9.233, 0.662, 22.988], [8.09, 5.911, 23.416], [4.849, 7.889, 15.842], [10.531, 2.411, 23.358], [5.28, 5.911, 23.364], [2.508, 7.66, 21.598], [6.643, 2.413, 21.889], [9.081, 4.365, 14.621], [9.544, 1.845, 13.946], [3.982, 7.659, 22.99], [3.979, 4.16, 22.989], [10.25, 10.898, 19.334], [10.476, 7.659, 21.398], [5.279, 9.41, 23.361], [6.411, 9.49, 19.794], [2.836, 5.91, 23.41], [3.562, 0.956, 17.318], [0.887, 4.174, 17.833], [9.235, 7.66, 22.989], [8.089, 9.416, 23.415], [0.43, 6.78, 17.432], [2.235, 2.406, 18.083], [1.067, 2.432, 19.764], [5.228, 7.66, 21.405], [10.531, 5.908, 23.355], [5.228, 4.16, 21.406], [2.508, 4.162, 21.593], [10.531, 9.405, 23.357], [8.883, 4.258, 17.464], [1.047, 9.334, 19.812], [6.408, 2.459, 19.692], [4.006, 9.374, 19.076], [4.981, 0.616, 19.29], [6.28, 5.897, 19.801], [7.758, 7.664, 21.605], [7.448, 2.683, 17.871], [4.949, 4.256, 19.244], [9.598, 6.81, 15.099], [9.284, 9.223, 18.745], [7.176, 3.119, 13.325], [9.196, 5.909, 19.522], [7.798, 2.213, 15.792], [2.175, 9.195, 17.64], [6.104, 4.068, 17.637], [7.593, 6.211, 17.816], [1.317, 6.014, 19.723], [8.978, 6.168, 13.652], [9.857, 1.042, 16.263], [6.241, 4.915, 13.956], [2.281, 3.418, 14.787], [9.068, 2.227, 19.092], [5.5, 6.636, 14.604], [3.819, 2.314, 19.455], [5.342, 1.948, 12.914], [7.615, 9.768, 17.57], [3.921, 6.169, 19.117]]}, "run_times": ["melt and quench of 2 cells with the learned potential PET-MAD, 64 runs (159 atoms): 2,038 to 5,096 s each on 4 vCPUs (AMD EPYC, Intel Xeon).", "r²SCAN relaxation, 122 runs (159 atoms): 91 to 1,051 s each on 16 vCPUs (AMD EPYC, Intel Xeon).", "HSE06 single point, 4 runs (159 atoms): 439 to 852 s each on 16 vCPUs (AMD EPYC, Intel Xeon)."]}